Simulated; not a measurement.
{"formula": "Ti3AuCN", "space_group": "P-3m1", "property": "orbital make-up of the electronic states", "method": {"name": "r²SCAN, with Löwdin's projections of the states", "program": "our DFT code", "known_error": "In our tests on 61 crystals, our DFT code and VASP agreed within 0.05 eV on a centre and 1 point on a share nine times in ten, but another choice of orbitals often changes a share by 10 to 60% of itself, and typically moves a centre by 0.1 eV, or by 0.3 for an early metal's d and 0.7 for a metal's p."}, "notes": ["Our DFT code projects the states on free atoms' orbitals, made orthogonal by Löwdin's method, and our own script averages over energy, so counts and shares are approximate.", "A shell's centre is the mean energy of the middle 80% of its filled states, over all its element's atoms, and its marks are the means around their 10% and 90% points. Its count includes its share of the bonds, so a formally empty shell has one too.", "What a shell has below the lowest energy that is counted, as in the 2s bands of N, O and F, is left out, so its count can be short.", "Energies are from the Fermi level, and states are counted down to −12 eV. A shell may have gaps between its marks, so its centre is a mean and needn't be a level. Weight in a distant band can pull a mark far out, and the centre too.", "Densities of states are of both spins, and are converged to about 5%, except beside narrow peaks and in dips. Those at the Fermi level are averaged over about 0.1 eV, so beside a steep edge they take in its tail.", "The rest of the states lies in shells that aren't named, such as most elements' outer s, or in no orbital, as between the atoms. Most metals' empty p shells aren't projected on, so their neighbours' counts and shares take in part of that weight.", "These states are calculated without spin–orbit coupling, which would split Au 5d."], "values": {"filled_shells": {"Ti 3d": {"electrons_per_atom": 2.7, "centre_eV": -2.92, "lower_mark_eV": -6.7, "upper_mark_eV": -0.4}, "Au 5d": {"electrons_per_atom": 9.6, "centre_eV": -4.85, "lower_mark_eV": -6.0, "upper_mark_eV": -3.3}, "C 2p": {"electrons_per_atom": 3.4, "centre_eV": -3.42, "lower_mark_eV": -5.1, "upper_mark_eV": -2.2}, "N 2p": {"electrons_per_atom": 4.2, "centre_eV": -5.69, "lower_mark_eV": -7.1, "upper_mark_eV": -4.6}}, "states_at_the_fermi_level_per_eV_per_atom": 0.28, "mean_states_per_eV_per_atom_in_ranges_from_the_fermi_level": {"−1.5 to 0 eV": 0.45, "−0.3 to 0 eV": 0.36, "0 to 0.3 eV": 0.48, "0 to 1.5 eV": 0.61}, "shares_at_the_fermi_level_percent": {"Ti 3d": 76, "Au 5d": 5, "N 2p": 3, "C 2p": 2, "the rest": 13}, "states_at_the_fermi_level_per_eV_per_atom_of_its_element": {"Ti 3d": 0.43, "Au 5d": 0.093, "C 2p": 0.037, "N 2p": 0.048}}, "structure": {"cell": {"a": 3.058, "c": 18.308}, "sites": [["Ti", "1a", 0, 0, 0], ["Ti", "1b", 0, 0, 0.5], ["Ti", "2d", "1/3", "2/3", 0.1252], ["Ti", "2d", "1/3", "2/3", 0.3696], ["Au", "2c", 0, 0, 0.2464], ["C", "2d", "1/3", "2/3", 0.5709], ["N", "2d", "1/3", "2/3", 0.9322]], "relaxed_in": "r²SCAN", "starting_structure": "a calculated one from the Open Quantum Materials Database"}, "ground_state": {"method": "r²SCAN", "program": "our DFT code", "energy_above_hull_meV_per_atom": 46, "magnetic_order": "none"}, "notes_on_the_results": {"notes": ["Within 1.5 eV of the Fermi level the density of states, per eV and atom and averaged over about 0.1 eV, is highest (0.86) at the upper end of that range. Within 1.5 eV of the Fermi level it is lowest (0.22) at the lower end of that range."]}, "run_times": {"this_property": ["Our DFT code, r²SCAN single point with density of states (12 atoms, 507 k-points, 2,500-point k-mesh for the density of states): 18 s on 16 vCPUs (AMD EPYC)."]}}